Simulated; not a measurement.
{"formula": "SrSO4", "space_group": "Pnma", "property": "the elastic constants, and the bulk, shear and Young's moduli", "method": {"name": "small strains, starting from the crystal as relaxed in BLYP", "program": "our DFT code", "run_in": "BLYP", "as_run": ["Our DFT code strained the relaxed crystal, in BLYP."], "in_general": "The cell is strained slightly along each independent direction, its atoms are relaxed, and the elastic constants are read from the stresses, in the ground state's own method and magnetic order. The moduli are Hill's means for a dense polycrystal at 0 K. They say how a perfect crystal gives at first, and nothing of when it yields or breaks. Our DFT code, VASP or ABINIT gives the forces and stresses, and our own scripts fit the constants to them. Outside our DFT code they also relax the atoms, and they correct VASP's stress for its cutoff."}, "notes": ["Our DFT code strained the relaxed crystal, in BLYP."], "caution": "Some of these results are doubtful; see the notes after them.", "values": {"bulk_modulus_in_GPa": null, "shear_modulus_in_GPa": null, "Young's_modulus_in_GPa": null}, "structure": {"cell": {"a": 8.528, "b": 5.561, "c": 7.033}, "sites": [["Sr", "4c", 0.1849, 0.25, 0.1571], ["S", "4c", 0.059, 0.25, 0.6817], ["O", "4c", 0.188, 0.25, 0.5375], ["O", "4c", 0.4014, 0.25, 0.9073], ["O", "8d", 0.0758, 0.0296, 0.8068]], "relaxed_in": "BLYP", "starting_structure": "a measured one from the Crystallography Open Database"}, "notes_on_the_results": {"notes": ["Stiffness: a strain of about 1% moves atoms by up to 0.24 Å, too far for the stresses to be taken as linear in it, so there are no reliable elastic constants. The crystal is very soft along that motion, or unstable. Atoms of the site O2 move furthest, one of them roughly along b, under the strain ε₁ = +1%, ε₄ = +1.5% (x along a and y in the plane of a and b).", "A linear fit to the stresses all the same gives, in GPa, C₁₁ = 88.9, C₁₂ = 37.8, C₁₃ = 42.8, C₂₂ = 72.5, C₂₃ = 34.3, C₃₃ = 92.4, C₄₄ = 13.1, C₅₅ = 31.8, C₆₆ = 12.2 (atoms relaxed under strains of about 1%, x along a and y in the plane of a and b). Hill's mean of those gives a bulk modulus of 53.2 GPa and a shear modulus of 19.3 GPa. These numbers may be far off, and don't count as results."]}, "run_times": {"this_calculation": ["Our DFT code, BLYP relaxation in a fixed cell for the elastic constants, 6 runs (24 atoms, 60 k-points): from 37 s (7 steps) to 94 s (15 steps) on 16 vCPUs, summing to 6.2 min."]}}